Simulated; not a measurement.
{"formula": "Mn3Fe3Ga2", "space_group": "Pmmm", "property": "surface energy and work function", "of": {"face": "(0 0 1)", "terminations": ["MnFe, with MnGa at 1.98 Å beneath it as cut", "MnGa, with 2 Fe at 1.92 Å beneath it as cut"]}, "method": {"name": "r²SCAN on a slab", "program": "dft", "known_error": "In our r²SCAN tests on four faces of Fe and Ni, work functions were 0.25 to 1.0 eV too low, and Fe's mean surface energy matched measurement; other magnets' are untested."}, "notes": ["The slab was started in the crystal's magnetic order, and no other was tried at the face.", "The surface stress is rough: in our test on one face of a metal, it went from 0.8 to 1.9 N/m with the mesh and the thickness.", "The moments are sizes, for each element's outermost atoms, however deep those lie. Each is within a sphere whose radius is about 0.4 of its atom's shortest bond, so a change in that bond at the face changes the value by that alone.", "The cut breaks 15.0 Fe–Ga (2.73 Å), 15.0 Mn–Fe (2.70 Å), 15.0 Mn–Ga (2.68 Å) and 15.0 Mn–Mn (2.69 Å) bonds per nm², for the two new faces together.", "The slab's two sides differ, so its energy and stress are their means, and any pair of numbers is in the order of the terminations.", "The slab is bare and stoichiometric. A learned potential (PET-OMat) chose its cut and starting positions, from which r²SCAN relaxed it, with its middle held. A reconstruction may have been missed, and no other thickness was tried.", "The remaining notes are on the crystal's structure and ground state.", "r²SCAN puts the magnetic metals Cr, Fe and Co too low in energy beside many of their compounds, so one that has been made can seem unstable, most of all where that element is among its competing phases.", "r²SCAN can give a metal moments that are too large, or that the real one lacks, and can choose the wrong order.", "r²SCAN's large moments on Mn made several metals' volumes over 5% too large in our tests."], "caution": "The crystal's structure or ground state is in some doubt; see the notes after the results.", "values": {"mean_surface_energy_J_per_m2": 1.86, "work_function_eV": [4.27, 4.58], "mean_tensile_surface_stress_averaged_over_directions_N_per_m": 1.4, "outer_atoms_move_out_from_slab_middle_A": [{"Mn": 0.08, "Fe": -0.17}, {"Ga": -0.02, "Mn": 0.08}], "moment_within_spheres_of_topmost_atoms_μB": [{"Mn": 3.91, "Fe": 2.79}, {"Mn": 3.76, "Fe": 2.73}], "their_moment_within_spheres_in_the_crystal_μB": [{"Mn": 3.41, "Fe": 2.68}, {"Mn": 3.38, "Fe": 2.75}]}, "structure": {"cell": {"a": 3.623, "b": 3.679, "c": 7.839}, "sites": [["Mn", "1a", 0, 0, 0], ["Mn", "2r", 0, 0.5, 0.2541], ["Fe", "1c", 0, 0, 0.5], ["Fe", "1f", 0.5, 0.5, 0], ["Fe", "1h", 0.5, 0.5, 0.5], ["Ga", "2s", 0.5, 0, 0.2519]], "relaxed_in": "r²SCAN", "starting_structure": "a calculated one from the Alexandria database", "slab": {"atoms": 16, "thickness_A": 15.7, "surface_cell": {"a": 3.62, "b": 3.68, "gamma": 90.0}}}, "ground_state": {"method": "r²SCAN", "program": "dft", "energy_above_hull_meV_per_atom": 35, "magnetic_order": "antiferromagnetic"}, "notes_on_the_results": {"notes": ["Another cut of this face gives 1.92 J/m², as the mean of its two sides.", "The remaining notes are on the crystal's structure and ground state.", "In its magnetic order, a distortion shifts atoms by up to 0.02 Å, which is averaged out in the structure that is given."]}, "run_times": {"this_property": ["The learned potential PET-OMat, first guess at the structure, which DFT may not use (16 atoms): 8 s on 4 vCPUs (AMD EPYC).", "The learned potential PET-OMat, screening and relaxations of candidate slabs, 3 runs (at most 96 atoms): from 35 s (1 face) to 2.0 min (12 faces) on 16 vCPUs (AMD EPYC), summing to 3.2 min.", "r²SCAN relaxation in a fixed cell, 4 runs (spin-polarised, cell with vacuum, 5 steps): from 38 s (16 atoms, 100 k-points) to 5.4 min (80 atoms, 14 k-points) on 16 vCPUs, summing to 9.2 min.", "r²SCAN single point, 7 runs (spin-polarised): from 53 s (16 atoms, 1,125 k-points) to 9.5 min (80 atoms, 33 k-points, cell with vacuum) on 16 vCPUs (Intel Xeon), summing to 25 min.", "Together these used 10 vCPU-hours.", "These runs were for 4 cuts of its faces together."]}}